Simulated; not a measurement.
{"formula": "CdSnCl4", "space_group": "P2/m", "property": "electric field gradients and quadrupole couplings", "method": {"name": "r²SCAN+rVV10", "program": "dft", "known_error": "In our tests on 74 crystals, 83 quadrupole couplings of various elements lay typically 10% from the measured ones, and within 25% four times in five, though small ones can be far off."}, "notes": ["The gradients are for atoms at rest. Vzz is the tensor's principal value of largest size. A coupling is the size of eQVzz/h, for the isotope's tabulated quadrupole moment Q (Stone, IAEA, INDC(NDS)-0833, 2021). A site's number counts its element's sites in the structure's order.", "Spin–orbit coupling is left out, which can move the gradients at and beside Sn. In our tests it moved some heavy elements' by next to nothing, and Bi's in Bi₂Se₃ by over half.", "The remaining notes are on the crystal's structure and ground state.", "The gap of a halide in r²SCAN+rVV10 is typically 25 to 35% too narrow, by our tests."], "structure": {"cell": {"a": 5.785, "b": 3.96, "c": 7.096, "beta": 91.62}, "sites": [["Cd", "1a", 0, 0, 0], ["Sn", "1f", 0, 0.5, 0.5], ["Cl", "2m", 0.2616, 0, 0.3126], ["Cl", "2n", 0.2436, 0.5, 0.8544]], "relaxed_in": "r²SCAN+rVV10", "starting_structure": "a calculated one from the Alexandria database"}, "values": {"sites": {"Cd": {"Vzz_1e21_V_per_m2": 2.4, "asymmetry": 0.6}, "Sn": {"Vzz_1e21_V_per_m2": 3.64, "asymmetry": 0.75}, "Cl1": {"Vzz_1e21_V_per_m2": 3.23, "asymmetry": 0.05, "Vzz_axis": "along c", "isotope": "35Cl", "quadrupole_coupling_size_MHz": 6.38, "highest_NQR_line_MHz": 3.19}, "Cl2": {"Vzz_1e21_V_per_m2": -4.39, "asymmetry": 0.62, "Vzz_axis": "at 63° to its shortest bond (to Cd)", "isotope": "35Cl", "quadrupole_coupling_size_MHz": 8.68, "highest_NQR_line_MHz": 4.61}}}, "ground_state": {"method": "r²SCAN+rVV10", "program": "dft", "energy_above_hull_meV_per_atom": 63, "magnetic_order": "none"}, "notes_on_the_results": {"notes": ["By Löwdin's projections, Cl1's p orbital along the axis of Vzz holds 1.82 electrons, and the two across it 1.84 each on average; Cl2's p orbital along the axis of Vzz holds 1.89 electrons, and the two across it 1.84 each on average. These counts move charge from anions to cations, so they compare only between sites with like neighbours, and to about 0.03 electron. In our tests an imbalance of under 0.2 electron followed the gradient poorly."]}, "run_times": {"this_property": ["r²SCAN+rVV10 single point with electric field gradients (6 atoms, 224 k-points): 21 s on 4 vCPUs (Intel Xeon).", "r²SCAN+rVV10 single point (6 atoms, 224 k-points): 21 s on 4 vCPUs (Intel Xeon).", "Together these used 2.8 vCPU-minutes."]}}